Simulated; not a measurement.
{"formula": "YSc2RhPd2Sn3", "space_group": "Amm2", "property": "electric field gradients and quadrupole couplings", "method": {"name": "r²SCAN", "program": "our DFT code", "known_error": "In our tests on 74 crystals, 83 quadrupole couplings of various elements lay typically 10% from the measured ones, and within 25% four times in five, though small ones can be far off."}, "notes": ["The gradients are for atoms at rest. Vzz is the tensor's principal value of largest size. A coupling is the size of eQVzz/h, for the isotope's tabulated quadrupole moment Q (Stone, IAEA, INDC(NDS)-0833, 2021). A site's number counts its element's sites in the structure's order.", "Spin–orbit coupling is left out, which can move the gradients at and beside Sn. In our tests it moved some heavy elements' by next to nothing, and Bi's in Bi₂Se₃ by over half.", "The gradient at Pd is what is left of large parts that cancel. In our repeats of gradients over 0.3 × 10²¹ V/m² that passed our other checks, our DFT code's and VASP's sizes differed by over a quarter at 3 of 36 sites of Pd and 12 of 55 of Pt."], "caution": "Some of these results are doubtful; see the notes after them.", "structure": {"cell": {"a": 3.613, "b": 13.129, "c": 7.556}, "sites": [["Y", "2a", 0, 0, 0], ["Sc", "4d", 0, 0.1962, 0.4074], ["Rh", "2a", 0, 0, 0.6005], ["Pd", "4e", 0.5, 0.1699, 0.1057], ["Sn", "2b", 0.5, 0, 0.3393], ["Sn", "4e", 0.5, 0.1365, 0.735]], "relaxed_in": "r²SCAN", "starting_structure": "a calculated one from the Open Quantum Materials Database"}, "values": {"sites": {"Y": {"Vzz_1e21_V_per_m2": -1.01, "asymmetry": 0.14}, "Sc": {"Vzz_1e21_V_per_m2": 0.61, "asymmetry": 0.63, "Vzz_axis": "along a", "isotope": "45Sc", "quadrupole_coupling_size_MHz": 3.24, "highest_NQR_line_MHz": 0.666}, "Rh": {"Vzz_1e21_V_per_m2": 10.3, "asymmetry": 0.1}, "Pd": {"Vzz_1e21_V_per_m2": 12.7, "asymmetry": 0.09, "isotope": "105Pd", "quadrupole_coupling_size_MHz": 203, "highest_NQR_line_MHz": 60.8}, "Sn1": {"Vzz_1e21_V_per_m2": 5.06, "asymmetry": 0.29}, "Sn2": {"Vzz_1e21_V_per_m2": 8.38, "asymmetry": 0.99}}}, "ground_state": {"method": "r²SCAN", "program": "our DFT code", "energy_above_hull_meV_per_atom": 14, "magnetic_order": "none"}, "notes_on_the_results": {"notes": ["At Y, Rh, Pd, Sn1 and Sn2, a coarser mesh of k-points may change the gradient by up to a quarter, or by 0.04 × 10²¹ V/m² where it is small.", "Where the asymmetry is near 1, Vzz's sign and axis say little."]}, "run_times": {"this_property": ["Our DFT code, r²SCAN single point with electric field gradients, 2 runs (9 atoms): 20 s (1,120 k-points) and 37 s (2,176 k-points) on 16 vCPUs (AMD EPYC)."]}}